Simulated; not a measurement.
{"formula": "HoCr2Al20", "space_group": "Fd-3m", "property": "orbital make-up of the electronic states", "method": {"name": "r²SCAN, with Löwdin's projections of the states", "program": "our DFT code", "known_error": "In our tests on 61 crystals, our DFT code and VASP agreed within 0.05 eV on a centre and 1 point on a share nine times in ten, but another choice of orbitals often changes a share by 10 to 60% of itself, and typically moves a centre by 0.1 eV, or by 0.3 for an early metal's d and 0.7 for a metal's p."}, "notes": ["Our DFT code projects the states on free atoms' orbitals, made orthogonal by Löwdin's method, and our own script averages over energy, so counts and shares are approximate.", "A shell's centre is the mean energy of the middle 80% of its filled states, over all its element's atoms, and its marks are the means around their 10% and 90% points. Its count includes its share of the bonds, so a formally empty shell has one too.", "Energies are from the Fermi level, and states are counted down to −17 eV. A shell may have gaps between its marks, so its centre is a mean and needn't be a level. Weight in a distant band can pull a mark far out, and the centre too.", "Densities of states are of both spins, and are converged to about 5%, except beside narrow peaks and in dips. Those at the Fermi level are averaged over about 0.1 eV, so beside a steep edge they take in its tail.", "The rest of the states lies in shells that aren't named, such as most elements' outer s, or in no orbital, as between the atoms. Most metals' empty p shells aren't projected on, so their neighbours' counts and shares take in part of that weight.", "The d shell of Ho is wide enough to take in part of the neighbours' states, so its weight in the filled states and at the Fermi level can be too high.", "The remaining notes are on the crystal's structure and ground state.", "Ho is calculated as trivalent, with its 4f electrons held in the core, so their moment and levels are left out. Its PAW file is pslibrary's, regenerated with an added f projector that was set by agreement with VASP.", "r²SCAN puts the magnetic metals Cr, Fe and Co too low in energy beside many of their compounds, so one that has been made can seem unstable, most of all where that element is among its competing phases.", "r²SCAN can give a metal moments that are too large, or that the real one lacks, and can choose the wrong order."], "structure": {"origin_choice": 2, "cell": {"a": 14.336}, "sites": [["Ho", "8a", 0.125, 0.125, 0.125], ["Cr", "16d", 0.5, 0.5, 0.5], ["Al", "16c", 0, 0, 0], ["Al", "48f", 0.4883, 0.125, 0.125], ["Al", "96g", 0.0585, 0.0585, 0.3261]], "relaxed_in": "r²SCAN", "starting_structure": "a calculated one from the Open Quantum Materials Database"}, "values": {"filled_shells": {"Ho 5d": {"electrons_per_atom": 2.6, "centre_eV": -3.06, "lower_mark_eV": -6.3, "upper_mark_eV": -0.6}, "Cr 3d": {"electrons_per_atom": 5.6, "centre_eV": -2.26, "lower_mark_eV": -4.6, "upper_mark_eV": -0.6}, "Al 3p": {"electrons_per_atom": 2.1, "centre_eV": -4.44, "lower_mark_eV": -8.8, "upper_mark_eV": -1.1}}, "states_at_the_fermi_level_per_eV_per_atom": 0.42, "mean_states_per_eV_per_atom_in_ranges_from_the_fermi_level": {"−1.5 to 0 eV": 0.35, "−0.3 to 0 eV": 0.36, "0 to 0.3 eV": 0.38, "0 to 1.5 eV": 0.48}, "shares_at_the_fermi_level_percent": {"Al 3p": 46, "Cr 3d": 20, "Ho 5d": 6, "the rest": 29}, "states_at_the_fermi_level_per_eV_per_atom_of_its_element": {"Ho 5d": 0.54, "Cr 3d": 0.95, "Al 3p": 0.22}}, "ground_state": {"method": "r²SCAN", "program": "our DFT code", "energy_above_hull_meV_per_atom": 9, "magnetic_order_without_4f_moments": "ferromagnetic"}, "notes_on_the_results": {"notes": ["Within 1.5 eV of the Fermi level the density of states, per eV and atom and averaged over about 0.1 eV, is highest (0.57) at +0.80 eV. Within 1.5 eV of the Fermi level it is lowest (0.25) at −1.15 eV."]}, "run_times": {"this_property": ["Our DFT code, r²SCAN single point with density of states (46 atoms, 5×5×5 k-mesh, 8×8×8 k-mesh for the density of states, spin-polarised): 2.0 min on 16 vCPUs (AMD EPYC)."]}}